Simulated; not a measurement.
{"formula": "LaMgPd5P2", "space_group": "P4/mmm", "property": "Bader charges", "method": {"name": "r²SCAN, with Bader's analysis of the density", "program": "our DFT code", "known_error": "In our tests on over 100 crystals, our DFT code's and VASP's mean charges of an element differed by 0.01 e in the median, and by about 0.3 e at most, in perchlorates, where our DFT code's match a calculation with all the electrons."}, "notes": ["A Bader charge is not an oxidation state: in a salt it's usually smaller, and in an alloy it also counts how the atoms share the space.", "Our own script averages the atoms' charges, and gives any maximum of the density on a bond between two like atoms of a non-metal or metalloid to those atoms.", "Electrons between the atoms, as in an electride, count as an atom's unless the density has a maximum there."], "structure": {"cell": {"a": 4.177, "c": 8.486}, "sites": [["La", "1a", 0, 0, 0], ["Mg", "1b", 0, 0, 0.5], ["Pd", "1d", 0.5, 0.5, 0.5], ["Pd", "4i", 0, 0.5, 0.2795], ["P", "2h", 0.5, 0.5, 0.1354]], "relaxed_in": "r²SCAN", "starting_structure": "a calculated one from the Alexandria database"}, "values": {"mean_charges_e": {"La": 1.66, "Mg": 1.6, "Pd": -0.47, "P": -0.46}, "mean_basin_volumes_Å3": {"La": 19.2, "Mg": 5.7, "Pd": 18.4, "P": 15.7}}, "ground_state": {"method": "r²SCAN", "program": "our DFT code", "energy_above_hull_meV_per_atom": 3, "magnetic_order": "none"}, "run_times": {"this_property": ["Our DFT code, r²SCAN single point with Bader charges (9 atoms, 576 k-points): 23 s on 4 vCPUs (AMD EPYC)."]}}